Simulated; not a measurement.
{"formula": "SrZr2Se4", "space_group": "Cmcm", "property": "band gap", "method": {"name": "HSE06, without phonons or spin–orbit coupling", "program": "dft", "known_error": "In our tests HSE06 closed several narrow gaps, of up to 0.3 eV, and an optical one of 0.75 eV. A zero can also be false where the real crystal has a lower symmetry."}, "notes": ["The calculation keeps the crystal's symmetry, so it could miss a gap that needs orbitals or charges to order, or atoms to pair."], "structure": {"cell": {"a": 4, "b": 12.729, "c": 13.467}, "sites": [["Sr", "4c", 0, 0.1181, 0.25], ["Zr", "8f", 0, 0.3775, 0.0605], ["Se", "4a", 0, 0, 0], ["Se", "4c", 0, 0.4365, 0.25], ["Se", "8f", 0, 0.2671, 0.6121]], "relaxed_in": "r²SCAN+rVV10", "starting_structure": "a calculated one from the Alexandria database"}, "values": {"band_gap_eV": 0.0}, "ground_state": {"method": "r²SCAN+rVV10", "program": "dft", "energy_above_hull_meV_per_atom": 80, "band_gap_eV": 0.0, "magnetic_order": "none"}, "run_times": {"this_property": ["HSE06 single point with band energies (14 atoms, 54 k-points, bands at 8 k-points): 56 s on 16 vCPUs (Intel Xeon)."]}}